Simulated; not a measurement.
{"formula": "GdCo12B6", "space_group": "R-3m", "property": "orbital make-up of the electronic states", "method": {"name": "r²SCAN, with Löwdin's projections of the states", "program": "our DFT code", "known_error": "In our tests on 61 crystals, our DFT code and VASP agreed within 0.05 eV on a centre and 1 point on a share nine times in ten, but another choice of orbitals often changes a share by 10 to 60% of itself, and typically moves a centre by 0.1 eV, or by 0.3 for an early metal's d and 0.7 for a metal's p."}, "notes": ["Our DFT code projects the states on free atoms' orbitals, made orthogonal by Löwdin's method, and our own script averages over energy, so counts and shares are approximate.", "A shell's centre is the mean energy of the middle 80% of its filled states, over all its element's atoms, and its marks are the means around their 10% and 90% points. Its count includes its share of the bonds, so a formally empty shell has one too.", "r²SCAN puts Gd's filled 4f states about 3 eV too high, and its empty ones too low.", "Energies are from the Fermi level, and states are counted down to −12 eV, or −17 for Gd 5d and B 2p. A shell may have gaps between its marks, so its centre is a mean and needn't be a level. Weight in a distant band can pull a mark far out, and the centre too.", "Densities of states are of both spins, and are converged to about 5%, except beside narrow peaks and in dips. Those at the Fermi level are averaged over about 0.1 eV, so beside a steep edge they take in its tail.", "The rest of the states lies in shells that aren't named, such as most elements' outer s, or in no orbital, as between the atoms. Most metals' empty p shells aren't projected on, so their neighbours' counts and shares take in part of that weight.", "The d shell of Gd is wide enough to take in part of the neighbours' states, so its weight in the filled states and at the Fermi level can be too high.", "These states are calculated without spin–orbit coupling, which would split Gd 4f.", "The remaining notes are on the crystal's structure and ground state.", "r²SCAN puts the magnetic metals Cr, Fe and Co too low in energy beside many of their compounds, so one that has been made can seem unstable, most of all where that element is among its competing phases.", "r²SCAN can give a metal moments that are too large, or that the real one lacks, and can choose the wrong order."], "values": {"filled_shells": {"Gd 5d": {"electrons_per_atom": 2.1, "centre_eV": -3.03, "lower_mark_eV": -7.7, "upper_mark_eV": -0.7}, "Gd 4f": {"electrons_per_atom": 7.0, "centre_eV": -5.17, "lower_mark_eV": -5.2, "upper_mark_eV": -5.1}, "Co 3d": {"electrons_per_atom": 7.8, "centre_eV": -2.33, "lower_mark_eV": -4.8, "upper_mark_eV": -0.5}, "B 2p": {"electrons_per_atom": 2.7, "centre_eV": -4.41, "lower_mark_eV": -6.8, "upper_mark_eV": -2.0}}, "states_at_the_fermi_level_per_eV_per_atom": 0.58, "mean_states_per_eV_per_atom_in_ranges_from_the_fermi_level": {"−1.5 to 0 eV": 1.2, "−0.3 to 0 eV": 0.79, "0 to 0.3 eV": 0.47, "0 to 1.5 eV": 0.6}, "shares_at_the_fermi_level_percent": {"Co 3d": 81, "B 2p": 9, "Gd 5d": 2, "the rest": 8}, "states_at_the_fermi_level_per_eV_per_atom_of_its_element": {"Gd 5d": 0.26, "Gd 4f": 0.026, "Co 3d": 0.73, "B 2p": 0.16}}, "structure": {"cell": {"a": 9.357, "c": 7.363}, "sites": [["Gd", "3a", 0, 0, 0], ["Co", "18g", 0.367, 0, 0.5], ["Co", "18h", 0.0908, 0.9092, 0.3676], ["B", "18h", 0.1488, 0.8512, 0.6208]], "relaxed_in": "r²SCAN", "starting_structure": "a calculated one from the Materials Project"}, "ground_state": {"method": "r²SCAN", "program": "our DFT code", "energy_above_hull_meV_per_atom": 13, "magnetic_order": "ferrimagnetic"}, "notes_on_the_results": {"notes": ["Within 1.5 eV of the Fermi level the density of states, per eV and atom and averaged over about 0.1 eV, is highest (1.46) at −1.40 eV. Within 1.5 eV of the Fermi level it is lowest (0.43) at +0.30 eV."]}, "run_times": {"this_property": ["Our DFT code, r²SCAN single point with density of states (19 atoms, 7×7×7 k-mesh, 12×12×12 k-mesh for the density of states, spin-polarised): 92 s on 16 vCPUs (AMD EPYC)."]}}